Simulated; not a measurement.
{"formula": "CaMnSbO6", "space_group": "P-31c", "property": "plasma frequency and Fermi velocity", "method": {"name": "r²SCAN+U (U = 1.7 eV on Mn)", "program": "The DFT code and BoltzTraP2 26.3.1", "known_error": "In our tests on 28 metals, its plasma frequencies missed the measured ones by 13% in the median and were mostly too high, most of all in the magnets Fe and FeSn, at 1.7 and 2.6 times the measured."}, "notes": ["BoltzTraP2 interpolated the bands from 315 irreducible k-points. The sums over the Fermi surface are at 300 K, without spin–orbit coupling. The plasma frequency is Drude's, unscreened. All electrons are taken to have one mean free path λ, which isn't calculated. Correlations that make electrons heavier are left out.", "These figures depend on the U, and this method can leave a real Mott insulator metallic.", "These are the figures of the magnetic order that is given, and can change much with that order.", "The remaining notes are on the crystal's structure and ground state.", "r²SCAN+U can choose the wrong magnetic order, or give one to a crystal that really has none."], "caution": "The crystal's structure or ground state is in some doubt; see the notes after the results.", "values": {"plasma_frequency_eV": 0.93, "rms_fermi_velocity_1e5_m_per_s": 0.83, "resistivity_times_mean_free_path_1e-16_ohm_m2": 52.3, "lowest_plasma_frequency_eV": 0.74, "highest_plasma_frequency_eV": 1.22, "resistivity_times_mean_free_path_along_best_axis_1e-16_ohm_m2": 32.3, "resistivity_times_mean_free_path_along_worst_axis_1e-16_ohm_m2": 75.8, "spin_polarisation_of_current_percent": 100}, "structure": {"cell": {"a": 5.114, "c": 9.931}, "sites": [["Ca", "2b", 0, 0, 0], ["Mn", "2c", "1/3", "2/3", 0.25], ["Sb", "2d", "2/3", "1/3", 0.25], ["O", "12i", 0.0134, 0.3758, 0.1432]], "relaxed_in": "r²SCAN+U (U = 1.7 eV on Mn)", "starting_structure": "a calculated one from the Alexandria database"}, "ground_state": {"method": "r²SCAN+U", "program": "dft", "energy_above_hull_meV_per_atom": 130, "magnetic_order": "ferromagnetic"}, "notes_on_the_results": {"notes": ["The plasma frequency is 0.74 eV in the ab plane and 1.22 along c, with a root mean square of 0.93.", "The resistivity times λ is 75.8 × 10⁻¹⁶ Ω m² in the ab plane and 32.3 along c, with a harmonic mean of 52.3.", "The mean plasma frequency is 0.93 eV for the majority spin and 0.00 eV for the minority spin, which add in squares. In these sums the two spins have 0.60 and 0.00 states per eV and atom. With one relaxation time, the current's spin polarisation is 100%, in favour of the majority spin.", "The remaining notes are on the crystal's structure and ground state.", "The crystal comes out as a metal with its U, which suits insulators: a U favours moments, and an order of charges or orbitals that would open a gap can be missed."]}, "run_times": {"this_property": ["r²SCAN+U single point with band energies, 5 runs (18 atoms, 600 k-points, spin-polarised): from 28 s (bands at 50 k-points) to 60 s (bands at 320 k-points) on 16 vCPUs (AMD EPYC), summing to 3.2 min.", "BoltzTraP2, band interpolation and Boltzmann transport, 3 runs (18 atoms, 9 bands): from 4 s (50 irreducible k-points) to 6 s (315 irreducible k-points) on 4 vCPUs (AMD EPYC), summing to 14 s.", "Together these used 53 vCPU-minutes."]}}